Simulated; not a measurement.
{"series": "Capture at the (+1/0) level of C_i in silicon, alone and with a neighbouring defect", "what_changes": "the neighbour", "about": "These values are gathered from the members' own records, and the series may have further members that aren't given here. A pair of members is compared in the methods that have both. The methods disagree on it if two put it in opposite orders, each by more than any stated margin, and it's otherwise too close to tell if one is within that margin. Signs are counted likewise. A percentage is null where the mean size is within the margin. Agreement between methods doesn't show that they're right.", "quantities": [{"quantity": "the level above the valence band, in eV", "methods_and_checks": ["DFT, in supercells of 120 to 224 sites, with the screened hybrid HSE06, r²SCAN with 1/ε∞ of exact exchange (DD-r²SCAN), the middle-range hybrid HISS and plain r²SCAN. Each has its own band edges and its own curves, along the line between the two charges' minima. A small v is a vacancy. HSE06's levels passed their lab check, missing 55 measured ones, mostly in Si, Ge and GaN, by 0.13 eV on average (10% of the gap), while HISS's and r²SCAN's failed it. HSE06's differences within a host missed by 0.14 eV, nearly their own mean size, its only three in oxides were about 0.4 eV too shallow, and no gate oxide or silicon nitride was checked."], "members": [{"member": "C_i", "HSE06": 0.32, "r²SCAN": 0.13}, {"member": "C_i–H_i", "note": "Its own record has further notes.", "HSE06": 0.58, "HISS": 0.76}, {"member": "B_Si–C_i", "note": "Its own record has further notes. It's outside the gap in r²SCAN.", "HSE06": 0.15}, {"member": "N_Si–C_i", "note": "Its own record has further notes."}, {"member": "C_i–O_i", "HISS": 0.58}, {"member": "S_Si–C_i", "note": "Its own record has further notes. It's outside the gap in r²SCAN."}, {"member": "Zn_Si–C_i", "note": "Its own record has further notes. In Zn_Si–C_i(+1), Zn has left its site. In Zn_Si–C_i(0), Zn has left its site. The search for starts, in HSE06 or r²SCAN, met a state well under its own lowest Zn_Si–C_i(+1), at this charge or another, in which the host had rearranged further or another defect had formed. That state wasn't taken as a start. The search for starts, in HSE06 or r²SCAN, met a state well under its own lowest Zn_Si–C_i(0), at this charge or another, in which the host had rearranged further or another defect had formed. That state wasn't taken as a start. At both charges the added C has taken a site of Si, and the lattice nearby has made room for the Si that it ousted."}, {"member": "Ge_Si–C_i", "HSE06": 0.32, "r²SCAN": 0.13}, {"member": "Sn_Si–C_i", "HSE06": 0.32, "r²SCAN": 0.13}, {"member": "Sb_Si–C_i", "note": "Its own record has further notes.", "HSE06": 0.67, "DD-r²SCAN": 0.59, "HISS": 0.88, "r²SCAN": 0.37}, {"member": "Te_Si–C_i", "HSE06": 0.59, "DD-r²SCAN": 0.6, "HISS": 0.86}, {"member": "Au_Si–C_i", "note": "Its own record has further notes. The search for starts, in HSE06 or r²SCAN, met a state well under its own lowest Au_Si–C_i(+1), at this charge or another, in which the host had rearranged further or another defect had formed. That state wasn't taken as a start.", "HSE06": 0.13, "r²SCAN": 0.01}, {"member": "Bi_Si–C_i", "note": "Its own record has further notes.", "HSE06": 0.66, "DD-r²SCAN": 0.58, "HISS": 0.88}]}, {"quantity": "the mean of the two charges' relaxation energies, in eV", "methods_and_checks": ["DFT, in supercells of 120 to 224 sites, with the screened hybrid HSE06, r²SCAN with 1/ε∞ of exact exchange (DD-r²SCAN), the middle-range hybrid HISS and plain r²SCAN. Each has its own band edges and its own curves, along the line between the two charges' minima. A small v is a vacancy. These missed their lab check: 20 in HSE06, mostly in GaN, were too large by 0.17 eV on average (53% of their mean), as an offset and not a factor, though changes within a host were good to 28%."], "members": [{"member": "C_i", "r²SCAN": 0.08}, {"member": "C_i–H_i", "note": "Its own record has further notes.", "HISS": 0.15, "r²SCAN": 0.12}, {"member": "B_Si–C_i", "note": "Its own record has further notes. HSE06's and HISS's rest on an extended curve.", "DD-r²SCAN": 0.53}, {"member": "N_Si–C_i", "note": "Its own record has further notes."}, {"member": "C_i–O_i", "HISS": 0.13, "r²SCAN": 0.08}, {"member": "S_Si–C_i", "note": "Its own record has further notes.", "HISS": 0.15, "r²SCAN": 0.08}, {"member": "Zn_Si–C_i", "note": "Its own record has further notes. In Zn_Si–C_i(+1), Zn has left its site. In Zn_Si–C_i(0), Zn has left its site. At both charges the added C has taken a site of Si, and the lattice nearby has made room for the Si that it ousted."}, {"member": "Ge_Si–C_i", "r²SCAN": 0.08}, {"member": "Sn_Si–C_i", "HISS": 0.13, "r²SCAN": 0.08}, {"member": "Sb_Si–C_i", "note": "Its own record has further notes.", "HSE06": 0.15, "r²SCAN": 0.13}, {"member": "Te_Si–C_i", "HISS": 0.12, "r²SCAN": 0.08}, {"member": "Au_Si–C_i", "note": "Its own record has further notes.", "DD-r²SCAN": 0.08, "HISS": 0.12}, {"member": "Bi_Si–C_i", "note": "Its own record has further notes.", "HSE06": 0.13, "DD-r²SCAN": 0.13}]}, {"quantity": "the classical barrier to capturing an electron, in eV, where the level is in the gap and the curves give one under 2.5", "methods_and_checks": ["DFT, in supercells of 120 to 224 sites, with the screened hybrid HSE06, r²SCAN with 1/ε∞ of exact exchange (DD-r²SCAN), the middle-range hybrid HISS and plain r²SCAN. Each has its own band edges and its own curves, along the line between the two charges' minima. A small v is a vacancy. These missed their lab check: half of 16 in HSE06 were 0.12 to 2.3 eV where the measured activation energy is under 0.09, so a high one doesn't show that the real capture is slow."], "members": [{"member": "C_i"}, {"member": "C_i–H_i", "note": "Its own record has further notes. HSE06's is not found, as the level stops moving."}, {"member": "B_Si–C_i", "note": "Its own record has further notes. HSE06's, DD-r²SCAN's and HISS's rest on an extended curve."}, {"member": "N_Si–C_i", "note": "Its own record has further notes. HSE06's is not found, as the level stops moving."}, {"member": "C_i–O_i"}, {"member": "S_Si–C_i", "note": "Its own record has further notes."}, {"member": "Zn_Si–C_i", "note": "Its own record has further notes. In Zn_Si–C_i(+1), Zn has left its site. In Zn_Si–C_i(0), Zn has left its site. HSE06's is not found, as too few points count. At both charges the added C has taken a site of Si, and the lattice nearby has made room for the Si that it ousted."}, {"member": "Ge_Si–C_i"}, {"member": "Sn_Si–C_i", "note": "HSE06's, DD-r²SCAN's and r²SCAN's rest on an extended curve."}, {"member": "Sb_Si–C_i", "note": "Its own record has further notes. HSE06's is not found, as the level stops moving."}, {"member": "Te_Si–C_i", "note": "DD-r²SCAN's rests on an extended curve."}, {"member": "Au_Si–C_i", "note": "Its own record has further notes. HSE06's is not found, as too few points count. r²SCAN's rests on an extended curve."}, {"member": "Bi_Si–C_i", "note": "Its own record has further notes. HSE06's is not found, as the level stops moving."}]}, {"quantity": "the classical barrier to capturing a hole, in eV, where the level is in the gap and the curves give one under 2.5", "methods_and_checks": ["DFT, in supercells of 120 to 224 sites, with the screened hybrid HSE06, r²SCAN with 1/ε∞ of exact exchange (DD-r²SCAN), the middle-range hybrid HISS and plain r²SCAN. Each has its own band edges and its own curves, along the line between the two charges' minima. A small v is a vacancy. These missed their lab check: half of 16 in HSE06 were 0.12 to 2.3 eV where the measured activation energy is under 0.09, so a high one doesn't show that the real capture is slow."], "members": [{"member": "C_i", "note": "DD-r²SCAN's and r²SCAN's rest on an extended curve.", "r²SCAN": 0.01}, {"member": "C_i–H_i", "note": "Its own record has further notes. HSE06's is 0.2 to 0.7, by where the extension begins. In HSE06 the range of the hole's barrier includes an extension from a point at which two orbitals seem to mix, which tends to be too high.", "r²SCAN": 0.05}, {"member": "B_Si–C_i", "note": "Its own record has further notes.", "HSE06": 0.0, "HISS": 0.0}, {"member": "N_Si–C_i", "note": "Its own record has further notes.", "r²SCAN": 0.0}, {"member": "C_i–O_i", "r²SCAN": 0.04}, {"member": "S_Si–C_i", "note": "Its own record has further notes. HSE06's and DD-r²SCAN's rest on an extended curve.", "HSE06": 0.01, "DD-r²SCAN": 0.01}, {"member": "Zn_Si–C_i", "note": "Its own record has further notes. In Zn_Si–C_i(+1), Zn has left its site. In Zn_Si–C_i(0), Zn has left its site. At both charges the added C has taken a site of Si, and the lattice nearby has made room for the Si that it ousted."}, {"member": "Ge_Si–C_i", "note": "DD-r²SCAN's and r²SCAN's rest on an extended curve.", "r²SCAN": 0.01}, {"member": "Sn_Si–C_i", "note": "DD-r²SCAN's and r²SCAN's rest on an extended curve.", "r²SCAN": 0.01}, {"member": "Sb_Si–C_i", "note": "Its own record has further notes. HSE06's is 0.5 to 0.9, by where the extension begins. r²SCAN's rests on an extended curve. In HSE06 the range of the hole's barrier includes an extension from a point at which two orbitals seem to mix, which tends to be too high."}, {"member": "Te_Si–C_i", "note": "HSE06's, DD-r²SCAN's, HISS's and r²SCAN's rest on an extended curve."}, {"member": "Au_Si–C_i", "note": "Its own record has further notes. HSE06's, DD-r²SCAN's and HISS's rest on an extended curve.", "HSE06": 0.0, "DD-r²SCAN": 0.01, "r²SCAN": 0.01}, {"member": "Bi_Si–C_i", "note": "Its own record has further notes. HSE06's is not found, as too few points count."}]}]}